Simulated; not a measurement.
{"formula": "Ca2TiO4", "space_group": "Pnma", "property": "spin–orbit splittings at the band edges", "method": {"name": "r²SCAN with spin–orbit coupling", "program": "dft", "known_error": "In our tests on 11 semiconductors with no atom heavier than tellurium, r²SCAN's split-off energies were typically 5% under the measured ones (in Carrier and Wei, arXiv:cond-mat/0403409), while its gaps are usually too narrow, and its spin splittings have had only one test against measurement (Sakano et al., arXiv:1205.3005)."}, "notes": ["The bands, and so the gap, were made self-consistent with spin–orbit coupling, with no atom moved.", "The crystal has an inversion, which with time reversal keeps every level twofold, so no band's spins are split.", "Coordinates of k are in the reciprocal axes of the conventional cell.", "The remaining notes are on the crystal's structure and ground state.", "In a wide-gap oxide of Ti, V, Nb, Ta, Mo or W, the gap in r²SCAN is typically 0 to 15% below the measured edge of absorption, by our tests."], "structure": {"cell": {"a": 11.358, "b": 6.754, "c": 5.39}, "sites": [["Ca", "4a", 0, 0, 0], ["Ca", "4c", 0.2224, 0.25, 0.493], ["Ti", "4c", 0.4038, 0.25, 0.9352], ["O", "4c", 0.0478, 0.25, 0.7152], ["O", "4c", 0.4071, 0.25, 0.2756], ["O", "8d", 0.1633, 0.5397, 0.2803]], "relaxed_in": "r²SCAN", "starting_structure": "a guess, made by putting other elements into another crystal's structure, and relaxing or resizing it with learned potentials"}, "values": {"r²SCAN_gap_without_the_coupling_eV": 4.76, "r²SCAN_gap_with_the_coupling_eV": 4.76, "valence_top_at": "zone-boundary point k = (0.5, 0, 0.5)", "conduction_bottom_at": "Γ", "valence_spin_splitting_meV": 0, "valence_spin_splitting_coefficient_α_eV_Å": 0, "conduction_spin_splitting_meV": 0, "conduction_spin_splitting_coefficient_α_eV_Å": 0}, "ground_state": {"method": "r²SCAN", "program": "dft", "energy_above_hull_meV_per_atom": 0, "magnetic_order": "none"}, "notes_on_the_results": {"notes": ["Without the coupling, neither edge is a threefold level that lies clear of the other bands, so no split-off energy is given."]}, "run_times": {"this_property": ["r²SCAN+SOC single point with band energies (28 atoms, 24 k-points, with a search for the band edges): 16 min on 16 vCPUs (Intel Xeon)."]}}